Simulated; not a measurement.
{"formula": "GaCr3VTe8", "space_group": "R3m", "property": "Bader charges", "method": {"name": "r²SCAN+rVV10, with Bader's analysis of the density", "program": "our DFT code", "known_error": "In our tests on over 100 crystals, our DFT code's and VASP's mean charges of an element differed by 0.01 e in the median, and by about 0.3 e at most, in perchlorates, where our DFT code's match a calculation with all the electrons."}, "notes": ["A Bader charge is not an oxidation state: in a salt it's usually smaller, and in an alloy it also counts how the atoms share the space.", "Our own script averages the atoms' charges, and gives any maximum of the density on a bond between two like atoms of a non-metal or metalloid to those atoms.", "Electrons between the atoms, as in an electride, count as an atom's unless the density has a maximum there.", "The values leave out spin–orbit coupling.", "The remaining notes are on the crystal's structure and ground state.", "r²SCAN+rVV10 can give a metal moments that are too large, or that the real one lacks, and can choose the wrong order."], "caution": "The crystal's structure or ground state is in some doubt; see the notes after the results.", "values": {"mean_charges_e": {"Ga": 0.65, "Cr": 0.99, "V": 1.15, "Te": -0.59}, "mean_basin_volumes_Å3": {"Ga": 18.5, "Cr": 12.2, "V": 12.0, "Te": 35.1}}, "structure": {"cell": {"a": 7.923, "c": 19.185}, "sites": [["Ga", "3a", 0, 0, 0], ["Cr", "9b", 0.1568, 0.8432, 0.4583], ["V", "3a", 0, 0, 0.6056], ["Te", "3a", 0, 0, 0.3743], ["Te", "3a", 0, 0, 0.8635], ["Te", "9b", 0.1505, 0.8495, 0.7075], ["Te", "9b", 0.1645, 0.8355, 0.2031]], "relaxed_in": "r²SCAN+rVV10", "starting_structure": "a calculated one, made by putting other elements into a structure from the Materials Project or the Crystallography Open Database and relaxing it with the learned potential PET-OMat"}, "ground_state": {"method": "r²SCAN+rVV10", "program": "our DFT code", "energy_above_hull_meV_per_atom": 20, "magnetic_order": "ferromagnetic"}, "notes_on_the_results": {"notes": ["The remaining notes are on the crystal's structure and ground state.", "The V ions lie on a symmetry axis and, by a rough count from the net moment, may have their d level partly filled, and no run started from a Jahn–Teller distortion that alternates from ion to ion. So r²SCAN+rVV10 could have missed a gap that needs such a distortion, or an order of the orbitals or charges.", "Spin–orbit coupling takes the ground state's density of states at the Fermi level from 0.15 to 0.26 per eV per atom."]}, "run_times": {"this_property": ["Our DFT code, r²SCAN+rVV10 single point with Bader charges (13 atoms, 7×7×7 k-mesh, spin-polarised): 86 s on 16 vCPUs (AMD EPYC)."]}}